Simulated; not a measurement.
{"material": "amorphous La₂Si₂O₇", "defect": "interstitial Cu", "method": "These results are calculated by density functional theory, in the hybrid HSE06 unless a key names another functional. The film is modelled by 6 periodic cells, with no surface, which were chosen from 8 for a low energy, a wide gap and few dangling bonds. First the learned potential PET-MAD-S 1.6 quenched them from the melt at about 70 K/ps, with springs to keep hot anions from pairing. r²SCAN then aged each by keeping whichever of over 100 local disturbances lowered it, and r²SCAN+rVV10 relaxed it to zero stress. Plain r²SCAN then relaxed its atoms once more. Each site is a random hollow of a cell. The film only relaxes about the defect, and isn't melted or annealed with it, so an impurity that was there during growth may be bonded otherwise. The search can move the defect by a bond or more, and to another place at each charge. Our plane-wave PAW DFT code relaxed each charge at fixed volume and spin, first in r²SCAN (500 eV) from distorted starts and from the neighbouring charges' structures, and then in HSE06 (450 eV) from the best of those, and at some sites also from the bond that two holes make in the cell with nothing added, at Γ. Spin–orbit coupling and zero-point motion are left out. Charged cells have Kumagai and Oba's correction, and vertical levels that of Gake et al., both in our own code, with the film's dielectric constants from perturbation theory in r²SCAN, at Γ in one to three of its cells. A carrier that is trapped away from the defect gets a point charge of its own, even in a neutral cell. Where such a neutral has one pair and no spin, the defect's point charge is shifted by the dipole of the ions' moves. With a distant carrier the correction is rough, and can be off by more than the error stated below.", "known_error": "In our tests, mostly on vacancies, H and main-group guests in oxides and nitrides, a site's thermodynamic level in HSE06 moved by 0.05 eV in VASP at the same structures (root mean square), by 0.2 in a cell four times as large, and by 0.2 with 60% more starts, which moved a mean of six sites by 0.1. Most hardly moved, and a few by 1 eV or more. Those starts moved HSE06's vertical levels by 0.4 eV, and formation energies in both HSE06 and r²SCAN by 0.2, apart from two sites in Si₃N₄. Where we compared them, HSE06's gaps of such cells lay from about 1.5 eV under measured ones (SiO₂ and AlN) to about 1 over (Nb₂O₅), so whether a level near an edge is in a real film's gap isn't settled.", "check_against_measurements": "In HSE06, eleven vertical levels in amorphous oxides were 0.9 eV from measured absorption, photoemission and detrapping energies (root mean square), which misses our bar of 0.6, though an absorption also has the attraction that these leave out. The error in a change was 1.2 eV, against 2.1 for predicting none. HSE06's thermodynamic levels in two silicate glasses failed against redox potentials in melts: under 80% of pairs were in order, and changes were worse than predicting none. A melt compensates each charge and these cells don't, and the errors follow the defect's charge, by about 1 eV for each unit.", "definitions": "A level is the Fermi level at which two relaxed charges are equal in energy, whatever barrier lies between them. A vertical level keeps the atoms of its first charge, and has no attraction between electron and hole. Each method's edges are its own highest filled and lowest empty levels of the same cell with nothing added. They can be tail states, and they and the film's own traps can lie on the miscoordinated atoms that a fast quench leaves. U is the level at which a charge gains an electron less that at which it loses one. It is given only at sites where every carrier is on or beside the defect, and the spin on the Cu changes in both steps with no bond between anions made or broken, so its mean needn't be the difference of the mean levels. A carrier counts as spread if under about half of it lies in a sphere of 15 atoms' volume. So small a cell can't hold a shallow, hydrogen-like state. A state with no unpaired electron is spin-restricted. Some vertical levels' final states were also tried with two unpaired electrons, of parallel or opposed spins, and the lowest that is on or beside the defect counts. Each method has its own state of each charge, which is the lowest that it found before any correction, except that one with a spread carrier has to be 0.7 eV lower to count, and one with a carrier trapped elsewhere 0.5 eV. Charges that weren't tried can be lower, as the film itself can trap further carriers. A bond is any contact within 0.45 Å of the covalent radii's sum that no third atom bridges at over 80°. But two cations, or two anions, that have two N or O neighbours in common count as bonded only if they share a filled orbital near the gap. Formation energies have the Fermi level at the method's own valence edge, and exchange atoms with fcc Cu. They leave out what the glass itself gained, where undoing the defect shows a gain. If the Cu held all the change, its formal valence would be the charge.", "charges_tried": ["+3", "+2", "+1", "0", "−1"], "sites": 6, "levels": [{"charges": "+3/+2", "above_valence_edge_in_hse06_ev": {"mean": 0.86, "standard_deviation": 0.47, "sites": 6}, "below_conduction_edge_in_hse06_ev": {"mean": 4.98, "standard_deviation": 0.56, "sites": 6}, "above_valence_edge_by_site_in_hse06_ev": [1.17, 0.17, 0.56, 0.68, 1.39, 1.19], "above_valence_edge_where_all_carriers_are_on_or_beside_the_defect_in_hse06_ev": {"mean": 0.17, "sites": 1}, "above_valence_edge_in_r2scan_ev": {"mean": 0.12, "standard_deviation": 0.47, "sites": 6}, "notes_on_hse06": ["At 5 of the 6 sites a carrier lies mainly on the film's atoms beyond the defect's first neighbours at charge +3, in a trap that the film has anyway or that the defect made."]}, {"charges": "+2/+1", "above_valence_edge_in_hse06_ev": {"mean": 1.94, "standard_deviation": 0.38, "sites": 6}, "below_conduction_edge_in_hse06_ev": {"mean": 3.89, "standard_deviation": 0.32, "sites": 6}, "above_valence_edge_by_site_in_hse06_ev": [1.88, 2.45, 2.27, 1.86, 1.35, 1.86], "above_valence_edge_in_r2scan_ev": {"mean": 1.15, "standard_deviation": 0.33, "sites": 6}}, {"charges": "+1/0", "above_valence_edge_in_hse06_ev": {"mean": 4.9, "standard_deviation": 0.22, "sites": 6}, "below_conduction_edge_in_hse06_ev": {"mean": 0.94, "standard_deviation": 0.14, "sites": 6}, "above_valence_edge_by_site_in_hse06_ev": [5.11, 5.17, 4.99, 4.79, 4.68, 4.65], "above_valence_edge_in_r2scan_ev": {"mean": 4.07, "standard_deviation": 0.2, "sites": 6}}, {"charges": "0/−1", "above_valence_edge_in_hse06_ev": {"mean": 4.04, "standard_deviation": 0.44, "sites": 6}, "below_conduction_edge_in_hse06_ev": {"mean": 1.79, "standard_deviation": 0.5, "sites": 6}, "above_valence_edge_by_site_in_hse06_ev": [4.19, 4.32, 3.24, 4.33, 3.81, 4.37], "above_valence_edge_in_r2scan_ev": {"mean": 3.19, "standard_deviation": 0.37, "sites": 6}}, {"charges": "+3/+1", "above_valence_edge_in_hse06_ev": {"mean": 1.4, "standard_deviation": 0.11, "sites": 6}, "below_conduction_edge_in_hse06_ev": {"mean": 4.43, "standard_deviation": 0.19, "sites": 6}, "above_valence_edge_by_site_in_hse06_ev": [1.52, 1.31, 1.41, 1.27, 1.37, 1.53], "above_valence_edge_where_all_carriers_are_on_or_beside_the_defect_in_hse06_ev": {"mean": 1.31, "sites": 1}, "above_valence_edge_in_r2scan_ev": {"mean": 0.64, "standard_deviation": 0.17, "sites": 6}, "notes_on_hse06": ["At 5 of the 6 sites a carrier lies mainly on the film's atoms beyond the defect's first neighbours at charge +3, in a trap that the film has anyway or that the defect made."]}, {"charges": "+1/−1", "above_valence_edge_in_hse06_ev": {"mean": 4.47, "standard_deviation": 0.24, "sites": 6}, "below_conduction_edge_in_hse06_ev": {"mean": 1.36, "standard_deviation": 0.26, "sites": 6}, "above_valence_edge_by_site_in_hse06_ev": [4.65, 4.74, 4.11, 4.56, 4.25, 4.51], "above_valence_edge_in_r2scan_ev": {"mean": 3.63, "standard_deviation": 0.21, "sites": 6}}], "vertical_levels": [{"from_charge": "+3", "to_charge": "+2", "above_valence_edge_in_hse06_ev": {"mean": 1.53, "sites": 1}, "below_conduction_edge_in_hse06_ev": {"mean": 4.37, "sites": 1}, "above_valence_edge_by_site_in_hse06_ev": [null, 1.53, null, null, null, null], "notes_on_hse06": ["At 5 of the 6 sites there is no value, as a carrier lay away from the defect, the orbital nearest the gap wasn't the defect's, the changed state wasn't found on it, or a calculation failed. Any mean leaves such sites out."]}, {"from_charge": "+2", "to_charge": "+3", "above_valence_edge_in_hse06_ev": {"mean": -1.03, "sites": 1}, "below_conduction_edge_in_hse06_ev": {"mean": 6.92, "sites": 1}, "above_valence_edge_by_site_in_hse06_ev": [null, -1.03, null, null, null, null], "notes_on_hse06": ["At 5 of the 6 sites there is no value, as a carrier lay away from the defect, the orbital nearest the gap wasn't the defect's, the changed state wasn't found on it, or a calculation failed. Any mean leaves such sites out.", "At 1 of the 6 sites it lies within the valence band."]}, {"from_charge": "+2", "to_charge": "+1", "above_valence_edge_in_hse06_ev": {"mean": 3.68, "standard_deviation": 0.36, "sites": 6}, "below_conduction_edge_in_hse06_ev": {"mean": 2.16, "standard_deviation": 0.35, "sites": 6}, "above_valence_edge_by_site_in_hse06_ev": [3.44, 4.11, 3.92, 3.63, 3.12, 3.83]}, {"from_charge": "+1", "to_charge": "+2", "above_valence_edge_in_hse06_ev": {"mean": 0.13, "standard_deviation": 0.46, "sites": 6}, "below_conduction_edge_in_hse06_ev": {"mean": 5.7, "standard_deviation": 0.4, "sites": 6}, "above_valence_edge_by_site_in_hse06_ev": [0.13, 0.76, 0.62, -0.09, -0.25, -0.37], "notes_on_hse06": ["At 3 of the 6 sites it lies within the valence band."]}, {"from_charge": "0", "to_charge": "+1", "above_valence_edge_in_hse06_ev": {"mean": 2.67, "standard_deviation": 0.9, "sites": 6}, "below_conduction_edge_in_hse06_ev": {"mean": 3.16, "standard_deviation": 0.86, "sites": 6}, "above_valence_edge_by_site_in_hse06_ev": [3.6, 3.67, 1.24, 2.51, 2.65, 2.36]}, {"from_charge": "0", "to_charge": "−1", "above_valence_edge_in_hse06_ev": {"mean": 5.42, "standard_deviation": 0.59, "sites": 5}, "below_conduction_edge_in_hse06_ev": {"mean": 0.4, "standard_deviation": 0.57, "sites": 5}, "above_valence_edge_by_site_in_hse06_ev": [6.2, null, 4.55, 5.45, 5.44, 5.46], "notes_on_hse06": ["At 1 of the 6 sites it lies within the conduction band.", "At 1 of the 6 sites there is no value, as a carrier lay away from the defect, the orbital nearest the gap wasn't the defect's, the changed state wasn't found on it, or a calculation failed. Any mean leaves such sites out."]}, {"from_charge": "−1", "to_charge": "0", "above_valence_edge_in_hse06_ev": {"mean": 2.28, "standard_deviation": 0.77, "sites": 6}, "below_conduction_edge_in_hse06_ev": {"mean": 3.56, "standard_deviation": 0.75, "sites": 6}, "above_valence_edge_by_site_in_hse06_ev": [2.6, 1.58, 2.0, 3.06, 1.3, 3.12]}], "u_by_charge_in_hse06_ev": {"+2": {"mean": 2.28, "sites": 1}, "+1": {"mean": 2.95, "standard_deviation": 0.27, "sites": 6}, "0": {"mean": -0.85, "standard_deviation": 0.51, "sites": 6}}, "states_in_hse06": [{"charge": "+3", "sites_by_where_its_carriers_lie": {"some trapped elsewhere in the film": 5, "on or beside the defect": 1}, "sites_where_it_is_the_lowest_of_the_charges_tried_somewhere_in_the_gap": 6, "sites_by_unpaired_electrons": {"0": 4, "2": 2}, "sites_by_element_with_most_spin": {"O": 2}, "sites_with_a_new_bond_between_anions": {"O–O": 3}, "the_guests_spin_and_bonds_are_of": "the 1 of these sites with no carrier elsewhere", "bonds_of_the_added_Cu": {"O": {"mean_number": 5.0, "mean_length_angstrom": 1.94}}, "formation_energy_in_r2scan_ev": {"mean": -2.47, "standard_deviation": 0.45, "sites": 6}}, {"charge": "+2", "sites_by_where_its_carriers_lie": {"on or beside the defect": 6}, "sites_where_it_is_the_lowest_of_the_charges_tried_somewhere_in_the_gap": 5, "sites_by_unpaired_electrons": {"1": 6}, "sites_by_element_with_most_spin": {"Cu": 6}, "spin_on_the_added_Cu_where_the_state_has_unpaired_electrons": {"mean": 0.73, "standard_deviation": 0.03, "sites": 6}, "bonds_of_the_added_Cu": {"O": {"mean_number": 4.3, "mean_length_angstrom": 2.01}}, "formation_energy_in_r2scan_ev": {"mean": -2.35, "standard_deviation": 0.55, "sites": 6}}, {"charge": "+1", "sites_by_where_its_carriers_lie": {"on or beside the defect": 6}, "sites_where_it_is_the_lowest_of_the_charges_tried_somewhere_in_the_gap": 6, "sites_by_unpaired_electrons": {"0": 6}, "bonds_of_the_added_Cu": {"O": {"mean_number": 2.5, "mean_length_angstrom": 1.96}}, "formation_energy_in_r2scan_ev": {"mean": -1.2, "standard_deviation": 0.29, "sites": 6}}, {"charge": "0", "sites_by_where_its_carriers_lie": {"on or beside the defect": 6}, "sites_where_it_is_the_lowest_of_the_charges_tried_somewhere_in_the_gap": 0, "sites_by_unpaired_electrons": {"1": 6}, "sites_by_element_with_most_spin": {"Cu": 6}, "spin_on_the_added_Cu_where_the_state_has_unpaired_electrons": {"mean": 0.44, "standard_deviation": 0.08, "sites": 6}, "bonds_of_the_added_Cu": {"O": {"mean_number": 2.2, "mean_length_angstrom": 2.04}, "La": {"mean_number": 1.3, "mean_length_angstrom": 3.21}, "Si": {"mean_number": 0.2, "mean_length_angstrom": 2.29}}, "formation_energy_in_r2scan_ev": {"mean": 2.87, "standard_deviation": 0.2, "sites": 6}}, {"charge": "−1", "sites_by_where_its_carriers_lie": {"on or beside the defect": 6}, "sites_where_it_is_the_lowest_of_the_charges_tried_somewhere_in_the_gap": 6, "sites_by_unpaired_electrons": {"0": 6}, "bonds_of_the_added_Cu": {"O": {"mean_number": 1.7, "mean_length_angstrom": 2.15}, "La": {"mean_number": 1.5, "mean_length_angstrom": 3.11}, "Si": {"mean_number": 0.5, "mean_length_angstrom": 2.2}}, "formation_energy_in_r2scan_ev": {"mean": 6.06, "standard_deviation": 0.4, "sites": 6}}], "film": {"cells": 6, "atoms_in_a_cell": {"La": 20, "O": 70, "Si": 20}, "atoms_of_all_its_cells_by_number_of_bonds_in_r2scan": {"La": {"6": 12, "7": 42, "8": 59, "9": 7}, "O": {"2": 26, "3": 247, "4": 147}, "Si": {"4": 120}}, "density_in_r2scan_rvv10_g_per_cm3": 4.7, "static_dielectric_constant_in_r2scan": 13.55, "electronic_dielectric_constant_in_r2scan": 3.26, "gap_in_hse06_ev": 5.83, "gap_in_r2scan_ev": 4.61, "cells_found_to_trap_one_hole_stably_with_nothing_added_in_hse06": "6 of 6", "level_of_that_hole_above_valence_edge_in_hse06_ev": {"mean": 1.02, "standard_deviation": 0.19, "sites": 6}, "cells_found_to_trap_one_electron_stably_with_nothing_added_in_hse06": "6 of 6", "level_of_that_electron_above_valence_edge_in_hse06_ev": {"mean": 5.15, "standard_deviation": 0.28, "sites": 6}}, "run_times": ["a batch of r²SCAN relaxations in our DFT code, 199 runs (110 to 111 atoms): 13 to 999 s each on 16 vCPUs (AMD EPYC, Intel Xeon).", "a batch of HSE06 relaxations in our DFT code, 48 runs (110 to 111 atoms): 49 to 840 s each on 16 vCPUs (AMD EPYC, Intel Xeon).", "a batch of HSE06 single points in our DFT code, 6 runs (111 atoms): 292 to 3,221 s each on 16 vCPUs (AMD EPYC).", "a further HSE06 relaxation in our DFT code, 6 runs (111 atoms): 85 to 1,134 s each on 16 vCPUs (Intel Xeon).", "a further r²SCAN relaxation in our DFT code, 5 runs (111 atoms): 17 to 97 s each on 16 vCPUs (Intel Xeon).", "a further HSE06 single point in our DFT code, 2 runs (111 atoms): 694 to 1,066 s each on 8 vCPUs (Intel Xeon)."]}